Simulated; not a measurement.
{"formula": "ScMg2TiCu4", "space_group": "P4/mmm", "property": "optical response and colour of a metal", "method": {"name": "r²SCAN", "program": "dft", "known_error": "In our tests on 21 metals, its reflectance near 633 nm missed the measured one by 4 percentage points in the median, but by 19 to 28 in copper, TiN and AuAl₂, and in an earlier test by 38 in VN."}, "notes": ["The spectrum is that of independent particles, without local fields or spin–orbit coupling. The free electrons' damping isn't calculated, but taken as 0.1 eV. The transitions between bands are smeared by 0.1 eV, and their lifetimes, which would smooth peaks and dips, are left out.", "A reflectance is a flat surface's at normal incidence, and the colour is that of its mirror reflection in daylight. They and ε are means over polarisations. The film is free-standing and has that mean ε, and the sunlight is AM1.5G. The sphere is far smaller than the wavelength, and a value for a range is a mean over photon energy.", "r²SCAN puts the filled d bands of Cu too high, so any transitions from them begin too low, in a true metal by some tenths of an eV.", "The lowest plasmon is taken as the first energy at which ε₁ rises through zero with an ε₂ under 2, or under 5 if that zero is sharp. The strongest peak of energy loss can lie far higher. Over 8 eV ε₁ often grazes zero, so the plasmon can be many eV wide, and another zero could have counted. Its energy hasn't been tested against measurement."], "structure": {"cell": {"a": 4.42, "c": 6.215}, "sites": [["Sc", "1a", 0, 0, 0], ["Mg", "1b", 0, 0, 0.5], ["Mg", "1c", 0.5, 0.5, 0], ["Ti", "1d", 0.5, 0.5, 0.5], ["Cu", "4i", 0, 0.5, 0.2705]], "relaxed_in": "r²SCAN", "starting_structure": "a calculated one from the Open Quantum Materials Database"}, "values": {"unscreened_plasma_energy_of_free_electrons_eV": 4.61, "least_unscreened_plasma_energy_over_polarisations_eV": 4.52, "polarisation_of_plasmon_and_onset": "none, as they are those of the mean ε", "lowest_plasmon_eV": 13.43, "interband_onset_eV": null, "reflectance_percent": {"450 nm": 43, "550 nm": 48, "633 nm": 51, "650 nm": 52}, "permittivity_at_633_nm": {"ε1": -2.5, "ε2": 12}, "interband_ε2": {"0.5 eV": 88, "0.75 eV": 41, "1 eV": 24, "1.25 eV": 18, "1.5 eV": 14, "2 eV": 12, "3 eV": 11, "5 eV": 9.2}, "plasmonic_quality_−ε1/ε2_at_633_nm": 0.2, "colour_CIELAB": {"L*": 75, "a*": 1, "b*": 5, "C*": 5}, "sunlight_absorbed_by_an_opaque_piece_percent": 40, "daylight_through_a_10_nm_film_percent": 36, "width_of_hyperbolic_range_eV": 0.0, "absorption_of_a_small_sphere_in_water_um2_per_um3": {"400 to 700 nm": 22, "700 to 1350 nm": 7.2}, "mean_interband_ε2_from_800_to_2500_nm": 32}, "ground_state": {"method": "r²SCAN", "program": "dft", "energy_above_hull_meV_per_atom": 32, "magnetic_order": "none"}, "notes_on_the_results": {"notes": ["The free electrons' plasma energy is 4.61 eV (4.5 across c and 4.8 along c). The mean ε₁ first rises through zero at 2.81 eV, but with an ε₂ of 10 that is too damped to count as a plasmon. The lowest zero that is sharp, or has little loss, is the plasmon at 13.43 eV.", "Up to 8 eV, the mean ε₂ of the transitions between bands has a local peak of 11 at 5.4 eV. It is already over 1 at 0.3 eV, the lowest energy that is looked at, so no onset is given. A clear window, in which it stays under 1 just above the plasmon, is looked for only where the plasmon lies under 5 eV.", "At 633 nm, depending on the polarisation, it reflects 52% across c and 47% along c, a contrast of 5 points.", "The absorption of a small sphere of it in water has no strong, clear peak between 0.5 and 5 eV, but rises to 46 μm² per μm³ by 5 eV. The sphere's plasmon needs ε₁ near −3.5 and a small ε₂.", "From 2.73 eV to 3.81 eV, ε₁ is negative for one polarisation and positive for another, and that is the widest of several such stretches. But to count as hyperbolic it has to be larger in size than ε₂ in both, and no such range is 0.05 eV wide. Within that stretch it comes nearest at 2.86 eV, where ε is 0.87 + 9.9i across c and −0.97 + 11i along c."]}, "run_times": {"this_property": ["r²SCAN single point with independent-particle optics (8 atoms, 490 k-points, 245-point k-mesh for the optics, 110 bands, k·p interpolation between the k-points): 53 s on 4 vCPUs (AMD EPYC)."]}}